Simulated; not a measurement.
{"formula": "VCr5Ir6", "space_group": "Immm", "property": "altermagnetism and spin splitting", "method": {"name": "r²SCAN", "program": "dft", "known_error": "Its classing of a given order agreed with a second analysis for all 137 antiferromagnets in our tests, so it is as sure as the calculated order and structure."}, "notes": ["The values leave out spin–orbit coupling.", "The remaining notes are on the crystal's structure and ground state.", "r²SCAN puts the magnetic metals Cr, Fe and Co too low in energy beside many of their compounds, so one that has been made can seem unstable, most of all where that element is among its competing phases.", "r²SCAN can give a metal moments that are too large, or that the real one lacks, and can choose the wrong order.", "r²SCAN's large moments on Cr made several metals' volumes over 5% too large in our tests."], "values": {"is_altermagnet": false, "largest_spin_moment_within_a_sphere_μB": 2.71}, "structure": {"cell": {"a": 3.875, "b": 7.276, "c": 11.607}, "sites": [["V", "2a", 0, 0, 0], ["Cr", "2d", 0.5, 0, 0.5], ["Cr", "4i", 0, 0, 0.3386], ["Cr", "4j", 0.5, 0, 0.1761], ["Ir", "4h", 0, 0.2639, 0.5], ["Ir", "8l", 0, 0.2426, 0.1662]], "relaxed_in": "r²SCAN", "starting_structure": "a calculated one from the Alexandria database"}, "ground_state": {"method": "r²SCAN", "program": "dft", "energy_above_hull_meV_per_atom": 2, "magnetic_order": "antiferromagnetic"}, "notes_on_the_results": {"notes": ["In the calculated order, spins are opposed in all of the Cr1–Cr2 pairs at 2.69 Å and in all of the Cr2–Cr3 pairs at 2.70 Å. An element's sites are numbered as they come in the structure. The real crystal's pattern can be another.", "It isn't an altermagnet, since a translation takes one spin's atoms to the other's, which makes the two spins' bands the same at every k-point. None of the orders that were searched is one."]}}